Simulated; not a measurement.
{"material": "amorphous Zr₂₁Si₁₀Te₆₉ oxide", "nominal_atomic_percent": {"O": 66.67, "Si": 3.33, "Te": 23.0, "Zr": 7.0}, "how_its_cells_were_made": "The learned potential PET-MAD-S 1.6 cooled 6 melts of about 100 atoms (starting temperature 2800 to 3200 K) at 61 to 70 K/ps, with its pressure corrected to DFT's, to 45% of their starting temperature, and then to 300 K in a few ps. VASP, in r²SCAN+rVV10 without spin, then relaxed each glass's atoms and volume at 0 K. Springs kept the hot anions from pairing. So fast a quench leaves more disorder than a real glass has, and the composition may really crystallise or unmix.", "cell": "Number 5 of 6. One cell's values scatter about the glass's.", "atoms_in_the_cell": {"O": 68, "Si": 4, "Te": 23, "Zr": 7}, "structure": {"method": "A learned potential's quench, last relaxed in r²SCAN+rVV10 by our DFT code.", "cubic_cell_side_angstrom": 11.657, "positions_angstrom": {"O": [[5.95, 0.84, 5.33], [9.85, 9.04, 6.78], [6.44, 7.46, 6.23], [1.06, 5.95, 6.69], [0.26, 7.92, 3.88], [4.26, 8.36, 0.19], [11.46, 9.5, 8.84], [8.39, 2.74, 5.02], [0.4, 4.37, 0.98], [4.32, 0.9, 11.62], [1.94, 9.88, 3.12], [4.7, 11.05, 7.45], [4.85, 6.74, 4.08], [9.83, 6.83, 2.9], [8.82, 1.79, 0.27], [3.94, 8.93, 9.03], [7.06, 2.4, 2.78], [5.47, 1.63, 9.38], [5.14, 0.63, 2.7], [9.17, 0.38, 3.07], [6.35, 7.48, 8.92], [2.87, 5.09, 4.83], [8.59, 5.1, 8.51], [3.51, 6.3, 9.95], [0.06, 1.8, 0.3], [6.77, 9.97, 8.82], [11.08, 6.77, 11.19], [4.36, 2.39, 7.14], [4.12, 4.64, 0.21], [4.42, 8.77, 5.64], [2.0, 3.57, 7.69], [9.53, 3.71, 2.5], [1.14, 4.9, 9.95], [6.69, 3.24, 7.66], [2.8, 1.17, 9.13], [3.68, 3.45, 2.66], [4.54, 4.24, 8.97], [9.18, 10.8, 10.91], [1.04, 2.06, 2.88], [6.94, 10.32, 3.5], [10.97, 11.5, 7.03], [6.86, 11.52, 0.7], [10.6, 4.14, 6.33], [4.8, 8.99, 2.81], [2.5, 7.4, 2.48], [1.62, 7.43, 8.71], [7.0, 7.61, 2.38], [8.55, 0.08, 5.63], [6.66, 9.93, 6.2], [9.35, 1.95, 7.51], [6.32, 3.78, 10.97], [0.49, 8.49, 1.29], [11.59, 11.5, 3.88], [7.84, 6.78, 11.09], [8.04, 5.33, 5.77], [9.16, 8.55, 0.98], [3.85, 6.52, 7.04], [6.36, 4.8, 1.89], [10.48, 6.83, 5.45], [9.72, 4.49, 11.0], [8.96, 8.39, 9.49], [9.96, 9.48, 3.67], [8.45, 7.92, 4.76], [10.81, 10.75, 1.48], [10.71, 6.77, 8.31], [2.71, 10.53, 10.72], [2.18, 0.28, 1.58], [2.73, 2.4, 5.16]], "Si": [[1.26, 8.47, 2.73], [10.29, 10.91, 3.03], [10.17, 7.9, 4.09], [5.33, 2.89, 8.38]], "Te": [[2.53, 1.89, 7.16], [6.44, 0.02, 6.94], [2.86, 8.64, 10.51], [7.2, 8.61, 10.19], [1.7, 2.17, 1.11], [7.95, 0.54, 10.9], [10.05, 1.17, 5.95], [11.64, 5.25, 5.32], [7.94, 3.89, 3.52], [8.28, 7.06, 6.5], [1.76, 0.15, 3.47], [4.97, 11.22, 1.24], [1.02, 5.82, 11.57], [4.02, 3.64, 4.47], [4.41, 7.36, 2.03], [5.21, 5.4, 10.43], [0.22, 7.99, 7.55], [9.85, 10.28, 8.14], [3.38, 7.12, 5.3], [5.46, 3.4, 1.06], [8.44, 6.77, 1.53], [10.72, 9.34, 0.24], [4.2, 0.07, 9.76]], "Zr": [[5.36, 8.8, 7.57], [7.27, 0.56, 3.8], [2.44, 5.51, 8.38], [6.33, 8.69, 4.34], [8.51, 3.79, 7.06], [9.48, 6.18, 9.87], [10.23, 3.22, 0.66]]}}, "density": {"method": "The volume that VASP's r²SCAN+rVV10 gave after the learned potential's quench.", "known_error": "It was 4% from the measured density (root mean square) in 45 oxide glasses and dense films.", "g_per_cm3": 5.0}, "thermal_conductivity": {"method": "Calculated by the harmonic theory of Allen and Feldman, in r²SCAN+rVV10 without spin, by our plane-wave PAW DFT code. That relaxed the cell's atoms again at its volume, to 0.003 eV/Å, and found its force constants by perturbation theory, at 500 eV and Γ. They were interpolated to 4×4×4 wavevectors, with the long-ranged forces of the Born charges. A mode's diffusivity sums its couplings to the others by the heat flux, and we gave that sum's delta function a Gaussian's standard deviation of 1 meV, which is four spacings of the lower half of the modes. The modes have Bose–Einstein statistics, and the structure is frozen at every temperature. Anharmonicity, the long free paths of sound waves, any electrons' heat and a film's interfaces are left out.", "known_error": "It usually reads low, and it failed its check on films. For about 55 bulk oxide glasses at room temperature, it gave a median 0.8 of the measured value, and 0.65 to 1.1 for eight in ten. About a quarter of those were measured as diffusivities, which we multiplied by our own heat capacities. For 19 oxide and nitride films the median was 0.8 too, but that range was 0.5 to 1.6, and it predicted the changes between one laboratory's films no better than assuming none. In–Zn and In–Ga–Zn oxides read 0.45 to 0.75, and no oxide of Hf or Zr could be checked. Other temperatures are nearly unchecked, and the cold values can be much lower still, as Si₃N₄'s was at 100 K.", "cautions": ["Some of these results are doubtful; see the notes after them."], "at_300_k_w_per_m_k": 0.518, "along_x_y_and_z_at_300_k_w_per_m_k": [0.459, 0.493, 0.604], "by_temperature_w_per_m_k": {"100 K": 0.293, "150 K": 0.382, "200 K": 0.444, "250 K": 0.487, "300 K": 0.518, "400 K": 0.558, "500 K": 0.58, "600 K": 0.594}, "notes_on_the_results": {"cautions": ["In this cell, some interpolated modes away from Γ are imaginary, and are left out."]}}, "dielectric_response": {"method": "Perturbation theory in r²SCAN+rVV10 by our DFT code, on a shifted 2×2×2 mesh, with the ions' part from the harmonic modes at Γ. One soft mode can dominate that part in a cell.", "known_error": "These weren't themselves checked against measurements. In 356 oxide cells both constants were a median 2% above those of a method in VASP, whose static constant erred by about 25% against measured oxides. That one was 1.6 to 1.8 times too high for five of nine films with much La or Zr, and only 0.4 to 0.6 of the four highest measured constants, those of Nb₂O₅, SrTa₂O₆, LaLuO₃ and a bismuth borate.", "electronic_dielectric_constant": 4.07, "static_dielectric_constant": 18.8, "mean_born_charges_e": {"O": -2.14, "Si": 3.82, "Te": 4.06, "Zr": 5.3}}, "run_times": ["r²SCAN+rVV10 relaxation, perturbation theory with a field and Allen–Feldman sums in our DFT code (102 atoms): 714 s on 16 vCPUs (AMD EPYC)."]}